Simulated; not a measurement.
{"series": "Sb on Si's site in different crystals", "what_changes": "the host, in order of its band gap", "about": "These values are gathered from the members' own records, and the series may have further members that aren't given here. A pair of members is compared in the methods that have both. The methods disagree on it if two put it in opposite orders, each by more than any stated margin, and it's otherwise too close to tell if one is within that margin. Signs are counted likewise. A percentage is null where the mean size is within the margin. Agreement between methods doesn't show that they're right.", "quantities": [{"quantity": "the donor level, at which it stops being positive, in eV below the conduction-band bottom", "methods_and_checks": ["Each member is one guest atom in a supercell at one k-point, corrected for the cell's size, and usually by a larger cell in r²SCAN, which in narrow gaps has four. With VASP its structures were searched for in PBEsol and relaxed in r²SCAN, with rVV10 where that is named. The hybrids HSE06 and DD-RSH-CAM, in our DFT code, start mainly from those and from each other's, and r²SCAN's levels are set against HSE06's band edges, so the three aren't independent. Spin–orbit coupling is left out. Where an element has several sites, members may be on different ones. A value that isn't settled is left out, and the members' own records have further doubts. On 104 measured levels r²SCAN was 14% of the gap off on average, which passed our mark. It missed on 3d metals on a site and in Ge. On 105 measured levels HSE06 was 13% of the gap off on average, which passed our mark. It missed on 3d metals on a site, on interstitials and in Ge. On 98 measured levels DD-RSH-CAM was 16% of the gap off on average, which passed our mark. It missed on 3d metals on a site, on interstitials, in Ge, on single acceptors, on interstitial hydrogen and on 3d metals. The tests of the method as it's run here weren't blind: the calculation, and our rules for which values count, were refined after results on those cases had been seen, though nothing was fitted to them. In earlier blind tests against measurement, all three passed our mark on hydrogen and missed it on single donors, and r²SCAN passed it on 3d metals and missed it on single acceptors. A level in the gap is never negative, so the tally of signs says nothing here."], "members": [{"member": "MoSi2 (P6_222)", "note": "A hydrogen-like model gives it in each method.", "r²SCAN": 0.0, "HSE06": 0.0, "DD-RSH-CAM": 0.0}, {"member": "RuSi (P2_13)", "note": "It is probably shallower than is given in r²SCAN. A spread carrier makes it less sure in HSE06 and DD-RSH-CAM.", "r²SCAN": 0.1, "HSE06": 0.33, "DD-RSH-CAM": 0.23}, {"member": "GeSi3 (P-4m2)", "note": "A hydrogen-like model gives it in each method.", "r²SCAN": 0.03, "HSE06": 0.03, "DD-RSH-CAM": 0.03}, {"member": "GeSi (F-43m)", "note": "A hydrogen-like model gives it in each method.", "r²SCAN": 0.02, "HSE06": 0.02, "DD-RSH-CAM": 0.02}, {"member": "Si (Fd-3m)", "note": "A hydrogen-like model gives it in each method.", "r²SCAN": 0.03, "HSE06": 0.03, "DD-RSH-CAM": 0.03}, {"member": "SiC (F-43m)", "note": "A hydrogen-like model gives it in each method.", "r²SCAN": 0.04, "HSE06": 0.04, "DD-RSH-CAM": 0.04}, {"member": "SiC (P6_3mc)", "note": "A hydrogen-like model gives it in each method.", "r²SCAN": 0.05, "HSE06": 0.05, "DD-RSH-CAM": 0.05}, {"member": "Si2CN4 (Aea2)", "note": "It is (+1/−1) in DD-RSH-CAM. It isn't settled in r²SCAN.", "HSE06": 3.67, "DD-RSH-CAM": 4.25}, {"member": "Si3N4 (P6_3/m)", "note": "It is (+1/−1) in each method.", "r²SCAN": 2.89, "HSE06": 2.86, "DD-RSH-CAM": 3.19}, {"member": "ZrSiO4 (I4_1/amd)", "note": "It is (+1/−1) in HSE06 and DD-RSH-CAM.", "r²SCAN": 2.76, "HSE06": 2.59, "DD-RSH-CAM": 2.99}, {"member": "Si3N4 (P31c)", "note": "It is (+1/−1) in each method.", "r²SCAN": 2.99, "HSE06": 2.97, "DD-RSH-CAM": 3.3}, {"member": "Si2ON2 (Cmc2_1)", "note": "It isn't settled in r²SCAN.", "HSE06": 3.42, "DD-RSH-CAM": 3.81}, {"member": "HfSiO4 (I4_1/amd)", "r²SCAN": 3.49, "HSE06": 3.29, "DD-RSH-CAM": 3.75}, {"member": "SiO2 (P3_221)", "note": "It was also given starting structures that our other runs suggested, which other members may have lacked.", "r²SCAN": 4.31, "HSE06": 4.19, "DD-RSH-CAM": 5.1}], "agreement": {"margin": 0.05, "all methods": {"on_each_member's_sign": {"agree": 8, "disagree": 0, "too_close_to_tell": 6}, "on_each_pair's_order": {"agree": 75, "disagree": 0, "too_close_to_tell": 16}}, "DD-RSH-CAM against HSE06": {"on_each_member's_sign": {"agree": 8, "disagree": 0, "too_close_to_tell": 6}, "on_each_pair's_order": {"agree": 76, "disagree": 0, "too_close_to_tell": 15}, "mean_difference": 0.236, "mean_absolute_difference_as_percent_of_the_mean_size": 14.9, "mean_absolute_difference_in_changes_between_members_as_percent_of_their_mean_size": 17.2}, "r²SCAN against HSE06": {"on_each_member's_sign": {"agree": 6, "disagree": 0, "too_close_to_tell": 6}, "on_each_pair's_order": {"agree": 50, "disagree": 0, "too_close_to_tell": 16}, "mean_difference": 0.0258, "mean_absolute_difference_as_percent_of_the_mean_size": 4.7, "mean_absolute_difference_in_changes_between_members_as_percent_of_their_mean_size": 6.2}}}, {"quantity": "the acceptor level, at which it turns negative, in eV above the valence-band top", "methods_and_checks": ["Each member is one guest atom in a supercell at one k-point, corrected for the cell's size, and usually by a larger cell in r²SCAN, which in narrow gaps has four. With VASP its structures were searched for in PBEsol and relaxed in r²SCAN, with rVV10 where that is named. The hybrids HSE06 and DD-RSH-CAM, in our DFT code, start mainly from those and from each other's, and r²SCAN's levels are set against HSE06's band edges, so the three aren't independent. Spin–orbit coupling is left out. Where an element has several sites, members may be on different ones. A value that isn't settled is left out, and the members' own records have further doubts. On 104 measured levels r²SCAN was 14% of the gap off on average, which passed our mark. It missed on 3d metals on a site and in Ge. On 105 measured levels HSE06 was 13% of the gap off on average, which passed our mark. It missed on 3d metals on a site, on interstitials and in Ge. On 98 measured levels DD-RSH-CAM was 16% of the gap off on average, which passed our mark. It missed on 3d metals on a site, on interstitials, in Ge, on single acceptors, on interstitial hydrogen and on 3d metals. The tests of the method as it's run here weren't blind: the calculation, and our rules for which values count, were refined after results on those cases had been seen, though nothing was fitted to them. In earlier blind tests against measurement, all three passed our mark on hydrogen and missed it on single donors, and r²SCAN passed it on 3d metals and missed it on single acceptors. A level in the gap is never negative, so the tally of signs says nothing here."], "members": [{"member": "MoSi2 (P6_222)", "note": "None is counted, though there may be one, in each method."}, {"member": "RuSi (P2_13)", "note": "None is counted, though there may be one, in each method."}, {"member": "GeSi3 (P-4m2)", "note": "None is counted, though there may be one, in each method."}, {"member": "GeSi (F-43m)", "note": "None is counted, though there may be one, in each method."}, {"member": "Si (Fd-3m)", "note": "None is counted, though there may be one, in each method."}, {"member": "SiC (F-43m)", "note": "None is counted, though there may be one, in each method."}, {"member": "SiC (P6_3mc)", "note": "None is counted, though there may be one, in each method."}, {"member": "Si2CN4 (Aea2)", "note": "It is (+1/−1) in DD-RSH-CAM. It rests on a trapped carrier's orbital in r²SCAN.", "r²SCAN": 2.39, "HSE06": 2.13, "DD-RSH-CAM": 3.21}, {"member": "Si3N4 (P6_3/m)", "note": "It is (+1/−1) in each method.", "r²SCAN": 2.87, "HSE06": 2.91, "DD-RSH-CAM": 3.68}, {"member": "ZrSiO4 (I4_1/amd)", "note": "It is (+1/−1) in HSE06 and DD-RSH-CAM.", "r²SCAN": 3.78, "HSE06": 3.86, "DD-RSH-CAM": 5.01}, {"member": "Si3N4 (P31c)", "note": "It is (+1/−1) in each method.", "r²SCAN": 3.14, "HSE06": 3.16, "DD-RSH-CAM": 3.96}, {"member": "Si2ON2 (Cmc2_1)", "note": "It rests on a trapped carrier's orbital in r²SCAN.", "r²SCAN": 3.56, "HSE06": 3.26, "DD-RSH-CAM": 4.42}, {"member": "HfSiO4 (I4_1/amd)", "r²SCAN": 3.93, "HSE06": 3.96, "DD-RSH-CAM": 5.18}, {"member": "SiO2 (P3_221)", "note": "It was also given starting structures that our other runs suggested, which other members may have lacked.", "r²SCAN": 4.05, "HSE06": 3.96, "DD-RSH-CAM": 6.01}], "agreement": {"margin": 0.05, "all methods": {"on_each_member's_sign": {"agree": 7, "disagree": 0}, "on_each_pair's_order": {"agree": 20, "disagree": 0, "too_close_to_tell": 1}}, "HSE06 against r²SCAN": {"on_each_member's_sign": {"agree": 7, "disagree": 0}, "on_each_pair's_order": {"agree": 20, "disagree": 0, "too_close_to_tell": 1}, "mean_difference": -0.0686, "mean_absolute_difference_as_percent_of_the_mean_size": 3.5, "mean_absolute_difference_in_changes_between_members_as_percent_of_their_mean_size": 24.0}, "DD-RSH-CAM against r²SCAN": {"on_each_member's_sign": {"agree": 7, "disagree": 0}, "on_each_pair's_order": {"agree": 21, "disagree": 0}, "mean_difference": 1.11, "mean_absolute_difference_as_percent_of_the_mean_size": 32.7, "mean_absolute_difference_in_changes_between_members_as_percent_of_their_mean_size": 61.0}}}, {"quantity": "formation energy from the elements at 0 K, with the Fermi level in mid-gap, in eV", "methods_and_checks": ["The guest comes from its element at 0 K, and any atom that it replaces returns to its own, so no compound limits their chemical potentials. The Fermi level is in the middle of HSE06's gap, and each method has its own lowest charge there. The elements have r²SCAN's structures and magnetic orders in each method, but for weak moments and moves worth under 0.05 eV, and any change that r²SCAN found in a larger supercell is added in each. Unless it's noted otherwise, the r²SCAN and rev-vdW-DF2 values are VASP's, shifted by our DFT code's difference from it on single points in r²SCAN. The HSE06 value comes from the same code and supercells as its levels, with no dispersion forces. The rev-vdW-DF2 value comes from single points in VASP on r²SCAN's structures and spins, at each charge within 0.5 eV of the lowest in r²SCAN. HSE06's and rev-vdW-DF2's formation energies haven't been checked against measurements."], "members": [{"member": "MoSi2 (P6_222)", "r²SCAN": 2.97, "HSE06": 2.88, "rev-vdW-DF2": 3.1}, {"member": "RuSi (P2_13)", "r²SCAN": 2.34, "HSE06": 2.31, "rev-vdW-DF2": 2.41}, {"member": "GeSi3 (P-4m2)", "r²SCAN": 0.61, "HSE06": 0.56, "rev-vdW-DF2": 0.77}, {"member": "GeSi (F-43m)", "r²SCAN": 0.71, "HSE06": 0.68, "rev-vdW-DF2": 0.87}, {"member": "Si (Fd-3m)", "r²SCAN": 0.68, "HSE06": 0.64, "rev-vdW-DF2": 0.85}, {"member": "SiC (F-43m)", "r²SCAN": 3.12, "HSE06": 3.08, "rev-vdW-DF2": 3.27}, {"member": "SiC (P6_3mc)", "r²SCAN": 3.64, "HSE06": 3.59, "rev-vdW-DF2": 3.79}, {"member": "Si2CN4 (Aea2)", "r²SCAN": 4.84, "rev-vdW-DF2": 4.35}, {"member": "Si3N4 (P6_3/m)", "note": "The charge in mid-gap is −1 in r²SCAN, +1 in HSE06, −1 in rev-vdW-DF2.", "r²SCAN": 6.79, "HSE06": 6.76, "rev-vdW-DF2": 6.36}, {"member": "ZrSiO4 (I4_1/amd)", "r²SCAN": 7.44, "rev-vdW-DF2": 7.49}, {"member": "Si3N4 (P31c)", "note": "The charge in mid-gap is +1 in r²SCAN, −1 in rev-vdW-DF2.", "r²SCAN": 6.57, "rev-vdW-DF2": 6.22}, {"member": "Si2ON2 (Cmc2_1)", "note": "The charge in mid-gap is 0 in r²SCAN, −1 in HSE06.", "r²SCAN": 6.66, "HSE06": 6.94}, {"member": "HfSiO4 (I4_1/amd)", "note": "The charge in mid-gap is +1 in r²SCAN, 0 in rev-vdW-DF2.", "r²SCAN": 7.9, "rev-vdW-DF2": 7.92}, {"member": "SiO2 (P3_221)", "note": "The charge in mid-gap is 0 in r²SCAN, 0 in HSE06, −1 in rev-vdW-DF2. It was also given starting structures that our other runs suggested, which other members may have lacked.", "r²SCAN": 7.01, "HSE06": 7.21, "rev-vdW-DF2": 6.49}], "agreement": {"margin": 0.1, "all methods": {"on_each_member's_sign": {"agree": 14, "disagree": 0}, "on_each_pair's_order": {"agree": 83, "disagree": 1, "too_close_to_tell": 3}}, "rev-vdW-DF2 against r²SCAN": {"on_each_member's_sign": {"agree": 13, "disagree": 0}, "on_each_pair's_order": {"agree": 75, "disagree": 0, "too_close_to_tell": 3}, "mean_difference": -0.0562, "mean_absolute_difference_as_percent_of_the_mean_size": 5.2, "mean_absolute_difference_in_changes_between_members_as_percent_of_their_mean_size": 9.3}, "HSE06 against r²SCAN": {"on_each_member's_sign": {"agree": 10, "disagree": 0}, "on_each_pair's_order": {"agree": 41, "disagree": 1, "too_close_to_tell": 3}, "mean_difference": 0.012, "mean_absolute_difference_as_percent_of_the_mean_size": 2.4, "mean_absolute_difference_in_changes_between_members_as_percent_of_their_mean_size": 3.9}}}]}